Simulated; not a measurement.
{"formula": "Sr2IrAuAl4", "space_group": "Amm2", "property": "Mössbauer parameters", "of": {"nucleus": "193Ir"}, "method": {"name": "r²SCAN", "program": "dft", "known_error": "These runs use's own PAW data, which differ from the ground state's."}, "notes": ["Spin–orbit coupling is left out, which can move the gradients at and beside Ir and Au. In our tests it moved some heavy elements' by next to nothing, and Bi's in Bi₂Se₃ by over half."], "structure": {"cell": {"a": 7.4, "b": 4.238, "c": 11.562}, "sites": [["Sr", "2a", 0, 0, 0], ["Sr", "2b", 0.5, 0, 0.0981], ["Ir", "2a", 0, 0, 0.2667], ["Au", "2b", 0.5, 0, 0.825], ["Al", "4c", 0.1803, 0, 0.7282], ["Al", "4c", 0.301, 0, 0.3686]], "relaxed_in": "r²SCAN", "starting_structure": "a calculated one from the Open Quantum Materials Database"}, "values": {"sites": {"Ir": {"isomer_shift_mm_per_s": 1.0, "quadrupole_splitting_mm_per_s": 3.42, "Vzz_1e21_V_per_m2": 22.2, "asymmetry": 0.04, "Vzz_axis": "along c"}}}, "ground_state": {"method": "r²SCAN", "program": "dft", "energy_above_hull_meV_per_atom": 32, "magnetic_order": "none"}, "notes_on_the_results": {"notes": ["The parameters are for atoms at rest. Velocities are for the γ ray of 73 keV. The splitting has the sign of eQVzz, for the ground level's tabulated quadrupole moment Q of +751 mb (Stone, IAEA, INDC(NDS)-0833, 2021).", "By Löwdin's projections in the DFT code, Ir's d orbitals hold 8.25 electrons, and dxy + dx²−y² − (dxz + dyz)/2 − dz² is −0.10, with z along the axis of Vzz. These counts move charge from anions to cations, so they compare only between sites with like neighbours, and to about 0.03 electron. A positive imbalance makes Vzz more positive, but uneven p orbitals, which aren't counted, often outweigh it.", "The isomer shift is against Ir metal, from the density at the nucleus by a straight line that is fitted to the measured shifts of 7 sites. So few sites make the known error itself unsure, and five of them are complex ions, which we calculated in salts of our own choice."]}, "run_times": {"this_property": ["r²SCAN single point with electric field gradients (8 atoms, 2,240 k-points): 4.3 min on 4 vCPUs (Intel Xeon).", "r²SCAN single point with electric field gradients on a coarser k-mesh as a check (8 atoms, 1,120 k-points): 66 s on 4 vCPUs (Intel Xeon).", "r²SCAN single point (8 atoms, 540 k-points): 37 s on 4 vCPUs (AMD EPYC).", "Together these used 24 vCPU-minutes."]}}